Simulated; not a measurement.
{"formula": "CaNiCuZn", "space_group": "R3m", "property": "plasma frequency and Fermi velocity", "method": {"name": "r²SCAN", "program": "The DFT code and BoltzTraP2 26.3.1", "known_error": "In our tests on 28 metals, its plasma frequencies missed the measured ones by 13% in the median and were mostly too high, most of all in the magnets Fe and FeSn, at 1.7 and 2.6 times the measured."}, "notes": ["BoltzTraP2 interpolated the bands from 786 irreducible k-points. The sums over the Fermi surface are at 300 K, without spin–orbit coupling. The plasma frequency is Drude's, unscreened. All electrons are taken to have one mean free path λ, which isn't calculated. Correlations that make electrons heavier are left out."], "values": {"plasma_frequency_eV": 5.55, "rms_fermi_velocity_1e5_m_per_s": 6.76, "resistivity_times_mean_free_path_1e-16_ohm_m2": 11.2, "lowest_plasma_frequency_eV": 3.44, "highest_plasma_frequency_eV": 6.35, "resistivity_times_mean_free_path_along_best_axis_1e-16_ohm_m2": 8.88, "resistivity_times_mean_free_path_along_worst_axis_1e-16_ohm_m2": 23.5}, "structure": {"cell": {"a": 4.144, "c": 14.684}, "sites": [["Ca", "3a", 0, 0, 0], ["Ni", "3a", 0, 0, 0.1887], ["Cu", "3a", 0, 0, 0.809], ["Zn", "3a", 0, 0, 0.5064]], "relaxed_in": "r²SCAN", "starting_structure": "a calculated one from the Alexandria database"}, "ground_state": {"method": "r²SCAN", "program": "dft", "energy_above_hull_meV_per_atom": 32, "magnetic_order": "none"}, "notes_on_the_results": {"notes": ["The plasma frequency is 6.35 eV in the ab plane and 3.44 along c, with a root mean square of 5.55. On their own k-mesh, these sums have 0.47 states per eV and atom at the Fermi level.", "The resistivity times λ is 8.88 × 10⁻¹⁶ Ω m² in the ab plane and 23.5 along c, with a harmonic mean of 11.2."]}, "run_times": {"this_property": ["r²SCAN single point with band energies, 4 runs (4 atoms, 675 k-points): from 19 s (bands at 146 k-points) to 27 s (bands at 299 k-points) on 4 vCPUs, summing to 89 s.", "r²SCAN single point with band energies (4 atoms, 675 k-points, bands at 786 k-points): 12 s on 16 vCPUs (AMD EPYC).", "BoltzTraP2, band interpolation and Boltzmann transport, 3 runs (4 atoms, 3 bands): from 8 s (146 irreducible k-points) to 12 s (786 irreducible k-points) on 4 vCPUs (AMD EPYC), summing to 30 s.", "Together these used 11 vCPU-minutes."]}}